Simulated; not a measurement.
{"formula": "Mg5In6Sn", "space_group": "Immm", "property": "relaxed structure and formation energy", "method": {"name": "r²SCAN", "program": "dft", "known_error": "On alloys and other crystals with few anions or none in our tests, it missed measured formation enthalpies by 0.05 eV per atom and volumes by 1.5% on average. Its competing phases and elements may have used any of our builds. Put on one zero, their energies agreed within 0.13 meV per atom in nine of ten, but about one magnetic run in fifty ended in another state."}, "notes": ["A learned potential took the relaxation's first steps, and DFT finished it. No distortion of lower symmetry was looked for, except any that an order of spins or orbitals brings, so the crystal may be unstable against one.", "The values with spin–orbit coupling rest on a further run, with no atom moved. All the others leave it out.", "The hull is built from a list of measured and predicted phases of these elements, in the same method. Most of those were relaxed by a learned potential and then loosely by DFT, which in a few left the potential's cell as it was.", "The states at the Fermi level are averaged over about 0.1 eV.", "A label such as Mg1 counts that element's sites, in the structure's order.", "The formation energy is relative to hcp Mg, tetragonal In and grey Sn.", "Our list of phases has no other structure of this formula, so none was compared.", "r²SCAN puts grey tin, the reference for Sn, about 0.1 eV per atom too far below white tin, the metal (against the real difference in Mehl et al., arXiv:2010.07168). So a metal's formation energy can be about 0.1 eV too high for each Sn atom, as our fit to measured intermetallics also finds, with a wide scatter. That changes its energy above the hull only where elemental Sn is a competing phase."], "structure": {"cell": {"a": 4.578, "b": 8.974, "c": 13.67}, "sites": [["Mg", "2a", 0, 0, 0], ["Mg", "4i", 0, 0, 0.3415], ["Mg", "4j", 0.5, 0, 0.1728], ["In", "4h", 0, 0.266, 0.5], ["In", "8l", 0, 0.2419, 0.17], ["Sn", "2d", 0.5, 0, 0.5]], "relaxed_in": "r²SCAN", "before_relaxation": {"source": "a calculated one from the Alexandria database", "space_group": "Immm", "cell": {"a": 4.655, "b": 8.941, "c": 13.901}, "sites": [["Mg", "2a", 0, 0, 0], ["Mg", "4i", 0, 0, 0.3405], ["Mg", "4j", 0.5, 0, 0.1727], ["In", "4h", 0, 0.2662, 0.5], ["In", "8l", 0, 0.2427, 0.1695], ["Sn", "2d", 0.5, 0, 0.5]]}}, "values": {"formation_energy_eV_per_atom": -0.093, "energy_above_hull_meV_per_atom": 51, "cohesive_energy_eV_per_atom": 2.28, "band_gap_eV": 0.0, "states_at_fermi_level_per_eV_per_atom": 0.38, "unenhanced_sommerfeld_coefficient_mJ_per_K2_per_mol_of_atoms": 0.9, "density_g_per_cm3": 5.5, "volume_Å3_per_atom": 23.4, "magnetic_order": "none", "formation_energy_with_spin_orbit_eV_per_atom": -0.095, "band_gap_with_spin_orbit_eV": 0.0, "states_at_fermi_level_with_spin_orbit_per_eV_per_atom": 0.38, "dimensions_of_bonding": 3, "is_polar": false, "nearest_neighbours_Å": {"Mg–In": 3.11, "Mg–Sn": 3.15}, "neighbours": {"Mg1": "8 In (4 at 3.11 and 4 at 3.18 Å) and 4 Mg at 3.29 Å [cuboctahedron]", "Mg2": "2 Sn at 3.15 Å, 8 In (2 at 3.19, 2 at 3.22 and 4 at 3.26 Å) and 2 Mg at 3.25 Å", "Mg3": "8 In (4 at 3.15 and 4 at 3.16 Å) and 4 Mg (2 at 3.25 and 2 at 3.29 Å) [cuboctahedron]", "In1": "6 Mg (2 at 3.11, 2 at 3.16 and 2 at 3.22 Å), 4 In at 3.26 Å and 2 Sn at 3.31 Å [cuboctahedron]", "In2": "7 Mg at 3.15 to 3.26 Å, 4 In (2 at 3.17 and 2 at 3.26 Å) and 1 Sn at 3.28 Å [cuboctahedron]", "Sn": "4 Mg at 3.15 Å and 8 In (4 at 3.28 and 4 at 3.31 Å) [cuboctahedron]"}, "lowest_mixture_of_other_formulas": [{"formula": "Mg2In5", "space_group": "P4/mbm", "share_of_atoms": 0.5, "formation_energy_eV_per_atom": -0.096, "structure_is_by_analogy": true}, {"formula": "Mg3In4", "space_group": "Cmmm", "share_of_atoms": 0.25, "formation_energy_eV_per_atom": -0.123, "structure_is_by_analogy": true}, {"formula": "Mg2Sn", "space_group": "Fm-3m", "share_of_atoms": 0.25, "formation_energy_eV_per_atom": -0.26, "structure_is_from": "the Materials Project"}], "energy_above_that_mixture_meV_per_atom": 51}, "notes_on_the_results": {"notes": ["The relaxed crystal is itself among the listed phases, one from Alexandria.", "No moments survive from a start with parallel spins."]}, "run_times": {"relaxation_and_ground_state": ["The learned potential PET-MAD, first guess at the structure, which DFT may not use (12 atoms): 10 s on 4 vCPUs (Intel Xeon).", "r²SCAN single point, 3 runs (12 atoms): from 12 s (135 k-points, light settings) to 20 s (135 k-points, spin-polarised, light settings) on 4 vCPUs (AMD EPYC), summing to 48 s.", "r²SCAN single point (12 atoms, 324 k-points): 9 s on 16 vCPUs (AMD EPYC).", "r²SCAN relaxation, 2 runs (12 atoms, 4 steps): 12 s (135 k-points) and 16 s (324 k-points) on 16 vCPUs (AMD EPYC).", "r²SCAN single point with band energies (12 atoms, 144 k-points, bands at 135 k-points): 15 s on 16 vCPUs (AMD EPYC).", "r²SCAN single point with density of states (12 atoms, 135 k-points, 1,080-point k-mesh for the density of states): 14 s on 16 vCPUs (AMD EPYC).", "r²SCAN+SOC single point with density of states (12 atoms, 135 k-points, 1,080-point k-mesh for the density of states): 50 s on 16 vCPUs (AMD EPYC).", "Together these used 35 vCPU-minutes."]}}